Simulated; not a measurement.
{"formula": "ReSi", "space_group": "P2_13", "property": "Bader charges", "method": {"name": "r²SCAN, with Bader's analysis of the density", "program": "our DFT code", "known_error": "In our tests on over 100 crystals, our DFT code's and VASP's mean charges of an element differed by 0.01 e in the median, and by about 0.3 e at most, in perchlorates, where our DFT code's match a calculation with all the electrons."}, "notes": ["A Bader charge is not an oxidation state: in a salt it's usually smaller, and in an alloy it also counts how the atoms share the space.", "Our own script averages the atoms' charges, and gives any maximum of the density on a bond between two like atoms of a non-metal or metalloid to those atoms.", "Electrons between the atoms, as in an electride, count as an atom's unless the density has a maximum there.", "The values leave out spin–orbit coupling."], "structure": {"cell": {"a": 4.768}, "sites": [["Re", "4a", 0.1157, 0.1157, 0.1157], ["Si", "4a", 0.4055, 0.4055, 0.4055]], "relaxed_in": "r²SCAN", "starting_structure": "a measured one from the Crystallography Open Database"}, "values": {"mean_charges_e": {"Re": -0.46, "Si": 0.46}, "mean_basin_volumes_Å3": {"Re": 16.2, "Si": 10.9}}, "ground_state": {"method": "r²SCAN", "program": "our DFT code", "energy_above_hull_meV_per_atom": 52, "magnetic_order": "none"}, "run_times": {"this_property": ["Our DFT code, r²SCAN single point with Bader charges (8 atoms, 864 k-points): 49 s on 4 vCPUs (AMD EPYC)."]}}